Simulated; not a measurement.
{"material": "amorphous SiO₂/largely crystalline HfO₂ with an oxide layer of 50% Lu and 50% Mo", "family": "dipole layers between amorphous silica and largely crystalline hafnia", "design": {"dopant": "Lu", "codopant": "Mo", "share": 50}, "added_cations_1e14_per_cm2": {"Lu": 3.63, "Mo": 3.63}, "method": "Learned potentials made this structure. NEP89 quenched the two films, and PET-MAD relaxed them, and then, with every mass set to 25 u, melted the middle of the stack at 5000 K, held it at 3200 K for 4.5 ps, cooled it to 1400 K in 9 ps and then to 100 K, and relaxed it. r²SCAN at 500 eV (PAW, Γ point, dipole correction) then relaxed it for up to 12 steps, towards 0.12 eV/Å. Atoms tagged 0 stayed where the potentials put them, and those tagged 2 moved as one body. The undoped stacks' and crystalline oxides' values were calculated beforehand in the DFT code, with the same PAW files. A threshold shift is the vacuum step of a blank, which is the same stack with a layer of HfO₂, less this stack's.", "check_against_measurements": "This method missed its check: for six elements, differences between mean shifts were 0.32 V off, where 0.25 was allowed and predicting no change gives 0.44. That supports a large change's direction, and not its size. The other quantities are unchecked. No measured shift was compared for Lu. No measured shift was compared for Mo.", "limits": "There is no silicon channel, gate metal or fixed charge, and the layer was put at the interface by hand. The potentials have no explicit long-range electrostatics. PET-MAD's energies favour large dipoles more than r²SCAN's do, so it probably exaggerates differences between layers. The slab's free faces can set its gap. The melt's height is fixed by an assumed volume for each oxide, which the added thickness mostly repeats.", "note": "This is one small glass. Its step scatters from glass to glass by 0.6 to 1.2 V, depending on the layer, so only the mean of many is a prediction. A state's shares are as the DFT code divides it among the atoms, and another division would give other shares.", "zero_of_the_shifts": "The blank only adds HfO₂ to HfO₂, which should shift nothing, yet its vacuum step lies 0.26 ± 0.05 V from that of the stack with no layer, for an unknown cause. So the zero of these shifts is unsure by about that much, and those from the blank were mostly more negative than the measured ones. This layer's mean shift is negative from the blank and positive from the stack with no layer, so the calculation doesn't show which way it moves a threshold.", "threshold_shift_of_all_cells_V": {"mean": -0.122, "standard_error": 0.081, "cells": 127, "mean_from_the_stack_with_no_layer": 0.147}, "r2SCAN": {"vacuum_step_hafnia_less_silica_eV": -1.095, "slab_gap_eV": 2.143, "highest_filled_state_shares": {"O": 0.95, "Si": 0.0, "Hf": 0.05, "Lu": 0.0, "Mo": 0.0}, "lowest_empty_state_shares": {"O": 0.39, "Si": 0.01, "Hf": 0.04, "Lu": 0.0, "Mo": 0.57}, "threshold_shift_V": -0.524, "largest_force_left_eV_per_angstrom": 0.113, "dopants": {"Lu": {"effective_coordination_number": 5.16, "oxygen_bond_angstrom": 2.197, "share_of_its_oxygens_on_Si": 0.41, "share_of_its_oxygens_on_Hf": 0.41}, "Mo": {"effective_coordination_number": 4.21, "oxygen_bond_angstrom": 1.793, "share_of_its_oxygens_on_Si": 0.22, "share_of_its_oxygens_on_Hf": 0.5}}, "Si_O_Si_bridges": 42, "oxygens_on_one_Si": 12, "O_O_bonds": 0}, "structure_from_the_learned_potentials": {"cell_angstrom": [10.5, 10.5, 30.0], "elements": "O O O O O O Si Si O Si Si O Si Si O O O Si O O O O O Si O Si O O O O O O Si O O Si Si Si O Si O O O O Si O O O Si O O Si Si Si O Si O O O Si O Si O O O Si O O O Si O O O Hf O Hf O O Hf O O O O O Hf Hf O O O O O O Hf O Hf O O O O Hf O O O O O O Hf Hf Hf Hf O O Hf O O O Hf Hf O O O Hf O O O Hf Hf Hf O Hf O O O Hf Hf O O Hf O O O O O Hf O O Lu O O O Mo O O Mo O O O Lu O O O O Mo Lu O Mo O O Lu O", "tags": "01001011010111000000111110000110010111011001010100001110001000111111111121122112221212221211211211112221111212112222212221212222212112111211211111111111111111111111111111", "positions_angstrom": [[6.141, 8.973, 7.42], [2.283, 3.876, 12.645], [9.391, 1.949, 9.18], [10.166, 5.298, 6.374], [0.858, 7.85, 10.096], [6.963, 2.756, 8.533], [8.335, 3.209, 9.312], [0.399, 8.159, 14.44], [1.742, 6.793, 5.602], [4.918, 8.513, 10.25], [8.683, 5.002, 6.98], [9.011, 0.346, 11.252], [8.724, 3.491, 12.347], [1.958, 7.539, 17.035], [5.403, 3.307, 6.575], [3.148, 7.397, 7.779], [1.824, 9.548, 8.103], [3.17, 6.574, 6.374], [3.683, 3.306, 8.553], [4.172, 9.455, 9.169], [6.559, 8.352, 10.129], [8.242, 2.109, 13.068], [8.97, 7.301, 11.078], [3.299, 3.268, 10.131], [4.338, 7.004, 10.234], [0.199, 6.823, 6.124], [8.494, 9.266, 6.696], [4.538, 7.1, 5.646], [6.724, 8.22, 5.125], [3.201, 9.884, 14.003], [6.579, 0.232, 12.127], [7.877, 6.436, 6.759], [0.592, 8.653, 8.69], [1.769, 3.888, 10.172], [10.077, 9.801, 9.174], [9.044, 0.415, 9.643], [0.089, 7.27, 11.412], [4.287, 9.336, 15.024], [7.638, 0.006, 8.934], [7.359, 7.317, 11.134], [3.008, 8.669, 17.753], [3.407, 5.007, 6.626], [8.854, 4.558, 8.554], [0.568, 5.752, 11.615], [5.357, 8.448, 6.063], [10.324, 3.311, 12.007], [4.016, 9.436, 6.405], [0.173, 4.896, 16.782], [8.147, 7.855, 5.914], [7.968, 3.675, 6.295], [6.979, 1.038, 6.587], [7.304, 10.127, 7.408], [5.998, 9.324, 12.647], [5.19, 5.631, 10.069], [8.335, 4.645, 13.364], [4.506, 4.257, 7.541], [0.11, 7.644, 7.526], [5.345, 5.358, 8.455], [8.402, 10.086, 13.784], [3.329, 9.028, 7.854], [9.567, 7.525, 5.146], [6.842, 2.643, 6.923], [8.032, 3.516, 10.859], [9.578, 7.371, 14.959], [4.66, 9.136, 11.741], [8.119, 0.579, 12.591], [4.359, 4.417, 10.784], [1.633, 7.696, 15.438], [6.635, 5.892, 10.804], [1.06, 4.235, 11.577], [0.51, 8.011, 12.812], [4.363, 7.894, 15.719], [10.286, 3.671, 24.873], [7.082, 9.204, 19.631], [1.588, 9.75, 19.564], [10.284, 10.361, 23.348], [5.034, 9.243, 23.061], [6.826, 5.19, 21.188], [6.84, 4.256, 18.537], [5.034, 6.521, 22.861], [5.035, 3.991, 23.052], [6.782, 3.672, 24.871], [3.765, 2.852, 17.061], [8.534, 9.246, 23.055], [4.854, 1.55, 20.711], [6.784, 5.11, 23.342], [10.287, 6.477, 24.813], [10.282, 1.228, 24.825], [8.556, 3.082, 19.275], [1.533, 9.241, 23.056], [3.386, 6.537, 13.035], [3.303, 5.228, 21.184], [1.533, 7.769, 24.445], [3.288, 0.021, 21.178], [9.884, 3.07, 17.668], [8.535, 3.996, 23.059], [6.033, 8.396, 18.153], [3.908, 8.002, 20.306], [3.98, 2.186, 14.266], [5.401, 6.795, 17.083], [5.042, 1.27, 22.864], [8.534, 6.524, 22.859], [3.281, 8.917, 24.875], [0.171, 2.692, 21.128], [8.234, 4.018, 16.904], [7.15, 6.748, 15.98], [2.084, 4.307, 16.993], [1.534, 2.522, 24.45], [8.514, 6.483, 20.714], [5.034, 7.77, 24.448], [5.811, 2.843, 19.628], [0.567, 7.683, 17.865], [10.286, 5.108, 23.342], [3.285, 6.475, 24.817], [1.539, 6.518, 22.859], [10.282, 8.919, 24.872], [3.284, 10.356, 23.347], [5.1, 6.289, 20.8], [6.784, 6.478, 24.816], [6.785, 8.92, 24.874], [8.535, 1.276, 22.864], [10.077, 9.65, 18.507], [1.536, 3.989, 23.055], [8.195, 5.814, 18.847], [3.286, 3.669, 24.872], [3.285, 5.107, 23.342], [8.533, 7.774, 24.444], [5.036, 2.524, 24.446], [3.287, 1.227, 24.816], [8.937, 1.557, 20.567], [1.53, 1.269, 22.867], [8.994, 8.274, 19.807], [8.367, 0.198, 19.135], [6.784, 10.362, 23.349], [1.49, 4.241, 20.737], [10.215, 0.064, 21.265], [4.581, 0.175, 19.079], [8.535, 2.523, 24.45], [1.14, 1.543, 14.12], [10.286, 5.399, 21.138], [6.789, 1.229, 24.824], [6.58, 0.226, 21.052], [0.047, 1.303, 19.025], [1.428, 1.09, 20.722], [4.468, 0.081, 16.171], [5.769, 9.41, 14.267], [7.109, 4.553, 15.103], [5.759, 4.776, 16.828], [9.365, 1.497, 16.237], [6.698, 7.693, 20.88], [4.634, 1.886, 15.871], [6.936, 7.963, 12.596], [1.152, 2.479, 16.559], [3.366, 9.381, 19.389], [0.197, 9.751, 14.727], [1.229, 3.953, 18.833], [5.406, 5.809, 18.942], [2.776, 1.121, 12.852], [2.803, 4.802, 15.141], [2.826, 6.202, 17.387], [2.924, 2.52, 20.64], [8.837, 8.928, 17.116], [3.566, 4.95, 13.547], [9.287, 6.562, 17.076], [1.014, 10.366, 17.017], [0.439, 0.878, 15.648], [5.287, 4.655, 13.82], [6.291, 2.349, 15.752], [7.898, 8.714, 15.226], [3.327, 1.907, 10.972]]}, "structure_after_r2SCAN": {"cell_angstrom": [10.5, 10.5, 30.0], "elements": "O O O O O O Si Si O Si Si O Si Si O O O Si O O O O O Si O Si O O O O O O Si O O Si Si Si O Si O O O O Si O O O Si O O Si Si Si O Si O O O Si O Si O O O Si O O O Si O O O Hf O Hf O O Hf O O O O O Hf Hf O O O O O O Hf O Hf O O O O Hf O O O O O O Hf Hf Hf Hf O O Hf O O O Hf Hf O O O Hf O O O Hf Hf Hf O Hf O O O Hf Hf O O Hf O O O O O Hf O O Lu O O O Mo O O Mo O O O Lu O O O O Mo Lu O Mo O O Lu O", "tags": "01001011010111000000111110000110010111011001010100001110001000111111111121122112221212221211211211112221111212112222212221212222212112111211211111111111111111111111111111", "positions_angstrom": [[6.141, 8.973, 7.42], [2.223, 3.889, 12.62], [9.391, 1.949, 9.18], [10.166, 5.298, 6.374], [0.858, 7.842, 10.082], [6.963, 2.756, 8.533], [8.332, 3.206, 9.302], [0.287, 8.327, 14.364], [1.742, 6.793, 5.602], [4.906, 8.519, 10.249], [8.683, 5.002, 6.98], [9.013, 0.375, 11.247], [8.689, 3.548, 12.298], [1.808, 7.692, 16.969], [5.403, 3.307, 6.575], [3.148, 7.397, 7.779], [1.824, 9.548, 8.103], [3.17, 6.574, 6.374], [3.683, 3.306, 8.553], [4.172, 9.455, 9.169], [6.544, 8.367, 10.117], [8.195, 2.179, 13.025], [8.947, 7.333, 11.059], [3.272, 3.322, 10.114], [4.321, 7.016, 10.208], [0.199, 6.823, 6.124], [8.494, 9.266, 6.696], [4.538, 7.1, 5.646], [6.724, 8.22, 5.125], [3.094, 10.055, 13.932], [6.544, 0.302, 12.014], [7.877, 6.436, 6.759], [0.592, 8.653, 8.69], [1.753, 3.965, 10.141], [10.077, 9.801, 9.174], [9.044, 0.417, 9.637], [0.06, 7.304, 11.395], [4.187, 9.499, 14.935], [7.638, 0.006, 8.934], [7.338, 7.352, 11.144], [2.839, 8.851, 17.644], [3.407, 5.007, 6.626], [8.854, 4.558, 8.554], [0.536, 5.792, 11.643], [5.357, 8.448, 6.063], [10.277, 3.342, 11.916], [4.016, 9.436, 6.405], [0.124, 5.041, 16.555], [8.147, 7.855, 5.914], [7.968, 3.675, 6.295], [6.979, 1.038, 6.587], [7.304, 10.127, 7.408], [5.972, 9.41, 12.593], [5.184, 5.653, 10.066], [8.33, 4.726, 13.291], [4.506, 4.257, 7.541], [0.11, 7.644, 7.526], [5.345, 5.358, 8.455], [8.282, 10.18, 13.75], [3.329, 9.028, 7.854], [9.567, 7.525, 5.146], [6.842, 2.643, 6.923], [7.976, 3.539, 10.826], [9.458, 7.55, 14.868], [4.632, 9.146, 11.725], [8.064, 0.654, 12.535], [4.325, 4.46, 10.79], [1.5, 7.85, 15.371], [6.613, 5.924, 10.822], [1.018, 4.278, 11.542], [0.466, 8.1, 12.754], [4.213, 8.042, 15.586], [10.064, 3.941, 24.704], [6.863, 9.446, 19.441], [1.392, 9.969, 19.441], [10.062, 10.632, 23.179], [4.813, 9.514, 22.892], [6.619, 5.44, 21.037], [6.704, 4.449, 18.402], [4.812, 6.792, 22.692], [4.813, 4.262, 22.882], [6.561, 3.942, 24.702], [3.659, 2.957, 17.03], [8.312, 9.517, 22.886], [4.648, 1.779, 20.547], [6.562, 5.38, 23.172], [10.065, 6.748, 24.644], [10.06, 1.498, 24.656], [8.374, 3.269, 19.099], [1.312, 9.512, 22.887], [3.34, 6.581, 12.901], [3.079, 5.464, 21.013], [1.312, 8.04, 24.276], [3.081, 0.258, 21.017], [9.781, 3.231, 17.54], [8.314, 4.267, 22.89], [5.954, 8.563, 17.903], [3.679, 8.2, 20.181], [3.925, 2.336, 14.232], [5.266, 6.938, 16.927], [4.82, 1.541, 22.695], [8.313, 6.794, 22.69], [3.06, 9.188, 24.706], [-0.049, 2.93, 20.952], [8.178, 4.295, 16.78], [7.027, 6.848, 15.833], [1.992, 4.45, 16.87], [1.313, 2.793, 24.281], [8.292, 6.745, 20.56], [4.812, 8.041, 24.279], [5.639, 3.065, 19.502], [0.419, 7.8, 17.802], [10.065, 5.378, 23.173], [3.063, 6.745, 24.648], [1.317, 6.789, 22.69], [10.061, 9.189, 24.703], [3.062, 10.626, 23.178], [4.879, 6.499, 20.628], [6.562, 6.748, 24.647], [6.563, 9.19, 24.705], [8.314, 1.546, 22.695], [9.898, 9.834, 18.404], [1.314, 4.26, 22.886], [8.022, 6.036, 18.712], [3.064, 3.939, 24.703], [3.064, 5.378, 23.173], [8.312, 8.044, 24.274], [4.814, 2.794, 24.277], [3.065, 1.497, 24.647], [8.683, 1.752, 20.415], [1.309, 1.54, 22.698], [8.771, 8.527, 19.704], [8.174, 0.411, 18.941], [6.563, 10.632, 23.18], [1.25, 4.492, 20.585], [9.994, 0.305, 21.092], [4.499, 0.302, 18.988], [8.313, 2.794, 24.281], [1.021, 1.741, 14.052], [10.067, 5.652, 20.979], [6.567, 1.499, 24.655], [6.453, 0.517, 20.909], [-0.141, 1.519, 18.868], [1.211, 1.343, 20.544], [4.397, 0.214, 16.102], [5.676, 9.563, 14.194], [7.022, 4.692, 14.992], [5.616, 4.907, 16.686], [9.232, 1.689, 16.114], [6.453, 7.938, 20.677], [4.567, 2.026, 15.845], [6.908, 8.04, 12.587], [1.066, 2.603, 16.484], [3.17, 9.593, 19.275], [0.121, 9.931, 14.574], [1.028, 4.156, 18.682], [5.254, 6.007, 18.786], [2.663, 1.305, 12.819], [2.863, 4.931, 15.066], [2.693, 6.36, 17.3], [2.727, 2.746, 20.466], [8.72, 9.061, 17.021], [3.546, 5.004, 13.432], [9.18, 6.641, 16.925], [0.838, 10.501, 16.913], [0.306, 1.04, 15.553], [5.275, 4.724, 13.631], [6.23, 2.48, 15.76], [7.728, 8.831, 15.191], [3.308, 1.954, 10.924]]}, "run_times": ["melt and quench of 2 cells with the learned potential PET-MAD, 64 runs (170 atoms): 2,502 to 6,261 s each on 4 vCPUs (AMD EPYC, Intel Xeon).", "r²SCAN relaxation, 128 runs (170 atoms): 121 to 1,230 s each on 16 vCPUs (AMD EPYC, Intel Xeon).", "HSE06 single point, 4 runs (170 atoms): 420 to 879 s each on 16 vCPUs (AMD EPYC)."]}